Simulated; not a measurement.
{"material": "amorphous Ge₂₄Se₅₆S₂₀", "family": "selector and phase-change alloys", "design": {"base": "Se", "second": "Ge", "second_percent": 24, "third": "S", "third_percent": 20, "fourth": null, "fourth_percent": 0}, "nominal_atomic_percent": {"Ge": 24.0, "S": 20.0, "Se": 56.0}, "method": "One cell of this glass, which learned potentials quenched from the melt and DFT then relaxed. One cell's values scatter about the glass's. The melts were cooled under a load, which was chosen to bring six trial glasses near their measured densities. So fast a quench leaves more disorder than a real glass has, and the composition may really crystallise or unmix. VASP then calculated the cells in r²SCAN+rVV10 at one k-point, without spin. A cell counts as relaxed if no force is over 0.15 eV/Å. A learned potential proposes how the ions follow a strain or a field, and directions in which it slides are pinned. That can leave one cell's modulus a fifth too high. The moduli are Voigt's averages, an upper bound. Neighbours are counted within 0.4 Å of the sum of their covalent radii but not across four-membered rings, and their means are over the atoms. The mean bond length averages each kind of bond's median. The formation energy is from the elements' crystals and molecules, whose runs had their own cutoff and k-meshes, with no correction. The electrons' responses are plain r²SCAN's. The spectrum is of independent electrons on a finer mesh, with the empty bands raised by HSE06's shift. Tauc's line is fitted where α is 100,000 to 400,000 per cm. The index is at 1550 nm, from that spectrum alone. The index leaves out the defects' absorption, below the Tauc gap or under 0.25 eV in r²SCAN. A nearly gapless cell's index can be a fifth from the others'.", "check_against_measurements": {"summary": "Against measurements on chalcogenide films and glasses, this method's mean error, and its root-mean-square error in a change, were: density 3% low and 4% (32 cases, and 1 with no value); Young's modulus 14% low and 20% (32 cases); index 7% high and 11% (18 cases); dielectric constant κ 4% high and 24% (8 cases, and 2 with no value); Tauc gap 22% low and 29% (27 cases). Over amorphous materials of all sorts, they were 1% high and 2% for 50 bond lengths, and 1% high and 13% for 53 coordination numbers. Between like materials the Tauc gap did no better than predicting no change. There were too few cases to judge dielectric constant κ. No formation energy or thermal conductivity was compared.", "properties": {"density": {"bar": "met", "least_change_taken_as_resolved": "10%"}, "Young's modulus": {"bar": "missed, with an error in a change of 20%, against a bar of 13% and 44% for predicting no change", "least_change_taken_as_resolved": "22%"}, "refractive index": {"bar": "missed, with an error in a change of 11%, against a bar of 3.5% and 22% for predicting no change", "least_change_taken_as_resolved": "13%"}, "mean bond length": {"bar": "missed, with an error in a change of 2.7% among films, against a bar of 2% and 22% for predicting no change", "least_change_taken_as_resolved": "4%"}, "mean coordination number": {"bar": "missed, with an error in a change of 13% (15% among films), against a bar of 10% and 69% for predicting no change", "least_change_taken_as_resolved": "17%"}}, "failed": {"Tauc gap, between like materials": "an error in a change of 29%, against a bar of 9% and 24% for predicting no change"}}, "atoms_in_the_cell": {"Ge": 24, "S": 20, "Se": 56}, "density_g_per_cm3": 3.632, "youngs_modulus_gpa": 13.206, "mean_coordination": 2.48, "mean_bond_length_angstrom": 2.327, "formation_energy_ev_per_atom": -0.159, "bulk_modulus_gpa": 9.74, "shear_modulus_gpa": 5.183, "failures": [], "structure_from_the_learned_potential": {"cubic_cell_side_angstrom": 14.608, "positions_angstrom": {"Ge": [[6.363, 14.126, 5.299], [4.678, 11.518, 3.739], [3.266, 8.435, 11.631], [8.223, 5.574, 0.895], [13.671, 13.093, 9.836], [9.533, 14.073, 4.02], [10.891, 9.288, 4.436], [14.567, 9.61, 10.542], [2.828, 9.613, 2.661], [8.998, 4.603, 8.681], [10.949, 6.813, 2.594], [0.802, 3.103, 12.857], [11.974, 11.487, 12.456], [4.234, 2.185, 12.943], [5.609, 4.236, 0.528], [5.817, 14.03, 8.584], [12.6, 10.688, 6.974], [14.288, 6.336, 2.017], [4.63, 8.295, 8.921], [8.938, 13.992, 1.094], [7.268, 6.585, 7.266], [12.342, 3.779, 11.253], [8.98, 13.363, 12.479], [4.969, 8.293, 5.176]], "S": [[9.304, 14.2, 10.438], [7.681, 3.628, 14.539], [6.081, 10.234, 4.939], [3.844, 10.011, 10.148], [11.028, 9.162, 7.575], [8.517, 0.936, 2.657], [4.318, 4.383, 13.325], [12.551, 13.494, 11.72], [2.21, 1.449, 12.363], [6.811, 13.151, 12.978], [11.132, 0.317, 5.314], [4.832, 13.358, 6.719], [8.223, 12.891, 5.391], [9.775, 11.314, 12.846], [9.807, 0.291, 13.861], [6.564, 6.728, 5.165], [9.454, 6.168, 7.16], [4.506, 10.694, 1.677], [0.114, 12.596, 14.49], [9.539, 9.566, 6.214]], "Se": [[0.234, 13.242, 1.978], [0.163, 9.731, 6.96], [9.289, 7.158, 14.052], [6.772, 1.753, 5.931], [9.61, 5.608, 10.764], [2.837, 4.338, 5.199], [14.555, 0.967, 1.96], [6.669, 12.076, 9.662], [12.291, 1.591, 2.066], [1.378, 1.078, 5.95], [13.494, 5.772, 11.887], [6.044, 6.324, 1.478], [0.037, 8.144, 8.664], [7.137, 12.557, 0.469], [1.511, 5.986, 0.542], [0.946, 11.722, 10.181], [10.411, 12.644, 2.349], [12.295, 6.127, 0.757], [14.146, 4.59, 3.668], [12.039, 7.197, 4.687], [13.351, 1.992, 12.45], [10.351, 2.653, 8.4], [10.119, 3.716, 12.023], [6.406, 9.369, 13.058], [8.95, 12.388, 9.237], [11.789, 2.15, 4.279], [9.388, 5.087, 2.894], [3.547, 7.512, 3.451], [0.776, 5.464, 5.437], [4.06, 6.55, 10.421], [4.617, 2.587, 1.904], [12.211, 12.802, 7.988], [5.11, 1.008, 0.23], [6.628, 4.566, 8.362], [14.275, 8.519, 2.945], [2.447, 11.141, 4.446], [9.975, 8.987, 2.297], [5.271, 13.754, 3.271], [12.234, 9.696, 10.925], [4.11, 0.546, 9.767], [2.847, 2.769, 6.873], [4.3, 8.619, 13.746], [1.1, 3.658, 0.547], [0.992, 8.522, 12.348], [6.946, 8.552, 8.558], [3.4, 8.077, 6.933], [0.97, 4.869, 11.289], [7.581, 7.438, 12.457], [0.143, 0.552, 9.427], [1.069, 9.304, 1.173], [12.349, 3.782, 8.832], [13.095, 11.061, 14.514], [1.506, 14.217, 7.701], [12.317, 11.172, 4.672], [5.631, 1.842, 11.055], [7.567, 0.986, 8.015]]}}, "structure_relaxed_by_dft": {"cubic_cell_side_angstrom": 14.6, "positions_angstrom": {"Ge": [[6.406, 14.127, 5.275], [4.762, 11.484, 3.701], [3.203, 8.338, 11.627], [8.262, 5.591, 0.836], [13.628, 13.078, 9.906], [9.563, 14.078, 4.039], [10.886, 9.386, 4.422], [14.52, 9.556, 10.535], [2.945, 9.531, 2.596], [9.029, 4.611, 8.736], [10.957, 6.938, 2.524], [0.822, 3.068, 12.97], [11.973, 11.43, 12.522], [4.246, 2.156, 12.959], [5.642, 4.223, 0.528], [5.633, 14.174, 8.529], [12.68, 10.736, 6.957], [14.273, 6.396, 1.965], [4.628, 8.288, 8.937], [8.914, 13.998, 1.095], [7.312, 6.607, 7.293], [12.382, 3.708, 11.243], [8.992, 13.293, 12.469], [5.011, 8.296, 5.194]], "S": [[9.307, 14.064, 10.392], [7.712, 3.639, 14.476], [6.131, 10.245, 4.997], [3.784, 9.957, 10.19], [11.261, 9.037, 7.483], [8.488, 0.936, 2.697], [4.29, 4.36, 13.34], [12.572, 13.456, 11.85], [2.205, 1.359, 12.549], [6.815, 13.057, 12.968], [11.236, 0.346, 5.249], [4.788, 13.403, 6.628], [8.273, 12.902, 5.457], [9.769, 11.233, 12.854], [9.805, 0.268, 13.842], [6.617, 6.737, 5.185], [9.51, 6.221, 7.244], [4.691, 10.566, 1.663], [0.129, 12.432, 0.038], [9.657, 9.564, 6.321]], "Se": [[0.084, 13.358, 2.01], [0.297, 9.881, 7.003], [9.282, 7.206, 13.993], [6.798, 1.773, 5.898], [9.67, 5.62, 10.806], [2.69, 4.294, 5.108], [14.352, 1.085, 1.775], [6.353, 12.313, 9.828], [12.096, 1.721, 1.971], [1.211, 0.987, 5.935], [13.547, 5.731, 11.764], [6.088, 6.33, 1.464], [14.599, 8.182, 8.584], [7.191, 12.477, 0.471], [1.562, 6.028, 0.563], [0.901, 11.679, 10.238], [10.406, 12.654, 2.342], [12.301, 6.344, 0.643], [14.008, 4.654, 3.604], [12.07, 7.313, 4.616], [13.362, 1.955, 12.521], [10.308, 2.614, 8.423], [10.177, 3.721, 12.075], [6.308, 9.321, 12.989], [8.632, 12.284, 9.289], [11.667, 2.241, 4.209], [9.481, 5.126, 2.814], [3.591, 7.448, 3.489], [0.677, 5.52, 5.365], [4.063, 6.495, 10.387], [4.736, 2.5, 1.886], [12.112, 12.744, 8.106], [5.335, 1.006, 0.16], [6.655, 4.587, 8.381], [14.346, 8.589, 2.886], [2.492, 11.109, 4.325], [9.908, 9.088, 2.293], [5.358, 13.715, 3.218], [12.198, 9.66, 10.963], [3.926, 0.751, 9.671], [2.698, 2.713, 6.769], [4.243, 8.513, 13.748], [1.096, 3.691, 0.653], [0.934, 8.43, 12.338], [6.946, 8.59, 8.57], [3.419, 8.071, 6.932], [1.038, 4.761, 11.321], [7.56, 7.451, 12.395], [0.181, 0.51, 9.514], [1.205, 9.224, 1.083], [12.366, 3.637, 8.824], [13.059, 10.962, 14.597], [1.462, 14.156, 7.715], [12.311, 11.29, 4.674], [5.585, 1.808, 11.026], [7.52, 0.977, 7.995]]}}, "run_times": ["melt and quench on a learned NEP in LAMMPS, and an anneal on PET-MAD-S 1.6, 6 runs (100 atoms): 735 to 1,158 s each on 4 vCPUs (AMD EPYC, Intel Xeon).", "r²SCAN+rVV10 relaxation in VASP, 6 runs (100 atoms): 412 to 1,445 s each on 16 vCPUs (AMD EPYC).", "r²SCAN response to a field in VASP, 4 runs (100 atoms): 1,156 to 3,395 s each on 16 vCPUs (AMD EPYC, Intel Xeon).", "r²SCAN+rVV10 force constants in VASP, 4 runs (100 atoms): 768 to 1,332 s each on 16 vCPUs (AMD EPYC).", "r²SCAN+rVV10 elastic constants in VASP, 6 runs (100 atoms): 1,032 to 1,467 s each on 16 vCPUs (AMD EPYC, Intel Xeon).", "HSE06 levels in VASP, 4 runs (100 atoms): 201 to 232 s each on 16 vCPUs (AMD EPYC).", "r²SCAN optical spectrum in VASP, 4 runs (100 atoms): 558 to 859 s each on 16 vCPUs (AMD EPYC, Intel Xeon)."]}